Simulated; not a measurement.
{"formula": "Tl2Ba2USe6", "space_group": "C2/m", "property": "Bader charges", "method": {"name": "r²SCAN+rVV10, with Bader's analysis of the density", "program": "our DFT code", "known_error": "In our tests on over 100 crystals, our DFT code's and VASP's mean charges of an element differed by 0.01 e in the median, and by about 0.3 e at most, in perchlorates, where our DFT code's match a calculation with all the electrons."}, "notes": ["A Bader charge is not an oxidation state: in a salt it's usually smaller, and in an alloy it also counts how the atoms share the space.", "Our own script averages the atoms' charges, and gives any maximum of the density on a bond between two like atoms of a non-metal or metalloid to those atoms.", "The values leave out spin–orbit coupling.", "The remaining notes are on the crystal's structure and ground state.", "Without spin–orbit coupling, a narrow gap in r²SCAN+rVV10 of a compound of Sb, Te, Hg or Tl can be too wide as well as too narrow.", "With spin–orbit coupling a gap in r²SCAN+rVV10 is usually too narrow, so it needn't be nearer the real one than the gap without."], "values": {"mean_charges_e": {"Tl": 0.54, "Ba": 1.45, "U": 1.98, "Se": -0.99}, "mean_basin_volumes_Å3": {"Tl": 33.1, "Ba": 28.7, "U": 18.9, "Se": 38.2}}, "structure": {"cell": {"a": 7.994, "b": 13.384, "c": 7.593, "beta": 110.5}, "sites": [["Tl", "4g", 0, 0.1715, 0], ["Ba", "4h", 0, 0.336, 0.5], ["U", "2c", 0, 0, 0.5], ["Se", "4i", 0.199, 0, 0.2736], ["Se", "8j", 0.2145, 0.1416, 0.7164]], "relaxed_in": "r²SCAN+rVV10", "starting_structure": "a calculated one from the Alexandria database"}, "ground_state": {"method": "r²SCAN+rVV10", "program": "our DFT code", "energy_above_hull_meV_per_atom": 81, "magnetic_order": "none"}, "notes_on_the_results": {"notes": ["The basins leave out 2% of the cell, where the density is under 0.001 electrons per bohr³."]}, "run_times": {"this_property": ["Our DFT code, r²SCAN+rVV10 single point with Bader charges (11 atoms, 5×5×5 k-mesh): 25 s on 16 vCPUs (Intel Xeon)."]}}